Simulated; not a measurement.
{"property": "the formation energy and dipole of a step, from a vicinal face", "crystal": "fcc Co", "terrace": "(100)", "step": "the step along [010]", "vicinal_face": "(401)", "PBEsol_sizes_ang": {"terraces' width": 6.92, "step's period": 3.46, "step's height": 1.73}, "series": ["The step along [010] on fcc Co(100), by the terraces' width", "The step along [010] between (100) terraces, on the (401) faces of fcc crystals, by the crystal"], "method": "Plane-wave PAW DFT in VASP 6.6.1, in r²SCAN+rVV10, PBEsol, RPBE and LDA, with the dataset Co (made for PBE), a cutoff of 400 eV and 0.3 eV of first-order Methfessel–Paxton smearing, from which the energies are extrapolated to none. In rVV10, b is 11.95. PBEsol relaxed the atoms, keeping their symmetry, until no force passed 0.006 eV/Å, with rough real-space projectors and 28 k-points in the whole zone. Each method's energy is a single point on that structure, stretched to the method's own bulk lattice, on 160 k-points in PBEsol and as dense a mesh in the others. Each slab's energy includes a small correction for the truncation of its Ewald sum. The runs began ferromagnetic, with collinear spins. There is no spin–orbit, zero-point or thermal term. No reconstruction was tried, though some real faces and edges have one.", "definitions": "A vicinal face is a regular staircase of terraces and steps, each one layer high. The step's energy is the face's energy less that of its terraces, for each period or length of step, so it includes the steps' interaction at this spacing. The terraces' part is read from a straight line through the energies of relaxed flat slabs of 5 to 15 layers, whose single points have 2048 k-points, at as many Co atoms for the area projected on the terrace. That fit, and the mean that gives the terrace's work function, weight the thicker slabs more. The dipole is the fall in the work function from the flat terrace's, times the face's area for each period of step and the vacuum's permittivity, and is positive with its positive end outward. Each slab was cut from the bulk crystal with a centre of inversion, so that its two faces are alike, and no atom is held. Lengths are in Å, and atoms are listed from the outermost in. Neighbours are those within 2.94 Å as cut. An atom's move and the mean change in its distances to them are from the slab as cut. Its d centre is the mean energy of its filled d states, relative to the Fermi level. Its moment is that within its PAW sphere.", "known_errors": "This method missed our check against 13 measured step energies, some of which are free energies at high temperature. r²SCAN+rVV10's median error was 17% (PBEsol 11%, LDA 14%, RPBE 41%), within our mark of 20%, but only 61% of clearly different pairs came in the right order, where we asked for 80%. Its eight values on Cu, Ag, Pt and Pb were all within 20%, and two on TiN(100) within 31%. On Nb(110) it was five times the measured value, whose surface probably held oxygen. Its dipoles were 28% under the measured one on Cu(111), and 76% under on Pt(111). In PBEsol tests, steps' energies on Cu(111), Cu(100), Ru(0001), Mo(110) and Ir(111) stayed within ±1.5% in slabs 16 to 24 Å thick. Al's were up to 17% higher at 18 Å than at 24 Å with a denser k-mesh and wider smearing, and their dipoles were up to 3.5 times as large, or of the other sign. From 24 to 36 Å, four of Al's then stayed within ±3%, though their dipoles still moved by 10 to 28%. One on Ir(110) varied by ±9% from 18 to 30 Å, one on Pb(100) by ±10% from 18 to 24 Å, and one on Pb(111) by ±13% from 18 to 36 Å. On wide terraces of Cu and Ag, a k-mesh 1.7 times as dense each way moved them by 1 to 3%. Relaxing in each method moved those on Cu, Ru, Mo and TiN(100) by at most 0.5%. None of 13 steps found a lower structure when shaken in a cell twice as long. For cobalt, r²SCAN+rVV10 may be unreliable. Unlike PBEsol, RPBE and the LDA, it puts the fcc crystal below the hcp one in our runs, and its energies of steps on fcc Co(100) are 53 to 71% above PBEsol's.", "step_energy_meV_per_period": {"r²SCAN+rVV10": 632, "PBEsol": 413, "RPBE": 367, "LDA": 423}, "step_energy_meV_per_ang": {"r²SCAN+rVV10": 180.4, "PBEsol": 119.4, "RPBE": 103.4, "LDA": 123.5}, "agreement": "The methods agree on its sign, and their range is 58% of their mean.", "changes_in_PBEsol's_energy_per_period_in_numerical_checks": {"a slab about 13 Å thick in place of 18": "+3 meV (1%)", "a k-mesh about 1.25 times as coarse each way": "+1 meV (0%)", "the two flat slabs of the nearest thicknesses in place of the line through all": "+1 meV (0%)"}, "vicinal_face's_surface_energy_J_per_m2": {"r²SCAN+rVV10": 3.092, "PBEsol": 3.119, "RPBE": 2.351, "LDA": 3.409}, "vicinal_face's_work_function_eV": {"PBEsol": 4.52, "RPBE": 4.17, "LDA": 4.84}, "step_dipole_debye_per_period": {"PBEsol": 0.169, "RPBE": 0.127, "LDA": 0.167}, "left_out": "That work function and the dipole aren't given in r²SCAN+rVV10, where the runs met their tolerance on the energy before the densities had settled enough for those.", "change_in_PBEsol's_dipole_on_the_thinner_slab": "-0.013 debye (7%)", "in_PBEsol": {"missing_neighbours_per_period_beyond_the_terraces'": 2.0, "estimate_from_the_terrace's_energy_and_square_roots_of_neighbour_counts_meV_per_period": 614, "fall_in_the_step's_energy_by_relaxation_meV_per_period": 58, "slab": {"face": "(401)", "atoms": {"Co": 42}, "thickness_in_the_terrace's_layers": 10.5, "cell_ang": [[3.462, 0.0, 0.0], [1.731, 7.138, 0.0], [0.0, 0.0, 29.2]], "upper_face's_atoms_that_lack_neighbours": ["Co at 2.60 5.84 23.08; 6 neighbours; moved by +0.00 -0.04 -0.13; bonds -3.0%; d centre -2.08 eV; 1.90 μB", "Co at 4.33 4.22 22.71; 8 neighbours; moved by +0.00 +0.02 -0.08; bonds -1.6%; d centre -2.05 eV; 1.76 μB", "Co at 2.60 2.51 22.33; 8 neighbours; moved by +0.00 -0.01 -0.04; bonds -0.7%; d centre -2.05 eV; 1.82 μB", "Co at 0.87 0.83 21.95; 9 neighbours; moved by +0.00 -0.01 +0.01; bonds -0.5%; d centre -2.10 eV; 1.75 μB", "Co at 4.33 6.31 21.55; 11 neighbours; moved by +0.00 +0.01 +0.02; bonds -0.7%; d centre -2.32 eV; 1.66 μB"]}}, "terrace's_surface_energy_J_per_m2": {"r²SCAN+rVV10": 2.775, "PBEsol": 2.939, "RPBE": 2.19, "LDA": 3.225}, "terrace's_work_function_eV": {"r²SCAN+rVV10": 4.45, "PBEsol": 4.78, "RPBE": 4.36, "LDA": 5.1}, "bulk_lattices_ang": {"r²SCAN+rVV10": {"a": 3.503}, "PBEsol": {"a": 3.462}, "RPBE": {"a": 3.552}, "LDA": {"a": 3.426}}, "bulk_moments_muB": {"r²SCAN+rVV10": 1.88, "PBEsol": 1.62, "RPBE": 1.7, "LDA": 1.53}, "run_times": ["r²SCAN+rVV10 fit of a bulk lattice, in VASP (1 atoms): 258 s on 16 vCPUs (AMD EPYC).", "PBEsol fit of a bulk lattice, in VASP (1 atoms): 46 s on 16 vCPUs (Intel Xeon).", "RPBE fit of a bulk lattice, in VASP (1 atoms): 104 s on 16 vCPUs (AMD EPYC).", "LDA fit of a bulk lattice, in VASP (1 atoms): 99 s on 16 vCPUs (AMD EPYC).", "PBEsol relaxation of a slab, in VASP (42 atoms): 1,420 s on 32 vCPUs (Intel Xeon).", "r²SCAN+rVV10 single point of a slab, in VASP (42 atoms): 7,396 s on 32 vCPUs (AMD EPYC).", "PBEsol relaxation of a slab, in VASP, 12 runs (5 to 30 atoms): 171 to 1,875 s each on 16 vCPUs (AMD EPYC, Intel Xeon).", "r²SCAN+rVV10 single point of a slab, in VASP, 12 runs (5 to 15 atoms): 587 to 11,012 s each on 16 vCPUs (AMD EPYC, Intel Xeon).", "PBEsol single point of a slab, in VASP, 2 runs (42 atoms): 2,539 to 4,092 s each on 32 vCPUs (AMD EPYC).", "PBEsol single point of a slab, in VASP, 15 runs (5 to 30 atoms): 265 to 4,279 s each on 16 vCPUs (AMD EPYC, Intel Xeon).", "RPBE single point of a slab, in VASP (42 atoms): 2,868 s on 32 vCPUs (AMD EPYC).", "RPBE single point of a slab, in VASP, 11 runs (5 to 15 atoms): 239 to 3,030 s each on 16 vCPUs (AMD EPYC, Intel Xeon).", "LDA single point of a slab, in VASP (42 atoms): 3,519 s on 32 vCPUs (AMD EPYC).", "LDA single point of a slab, in VASP, 12 runs (5 to 15 atoms): 192 to 3,329 s each on 16 vCPUs (AMD EPYC, Intel Xeon)."]}